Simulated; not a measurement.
{"formula": "CsTlHg2F8", "space_group": "P2/m", "property": "relaxed structure and formation energy", "method": {"name": "r²SCAN", "program": "our DFT code", "known_error": "On oxides and halides in our tests, it missed measured formation enthalpies by 0.07 eV per atom and volumes by 1% on average. Its competing phases and elements may have used any of our builds. Put on one zero, their energies agreed within 0.13 meV per atom in nine of ten, but about one magnetic run in fifty ended in another state."}, "notes": ["A learned potential took the relaxation's first steps, and DFT finished it. No distortion of lower symmetry was looked for, except any that an order of spins or orbitals brings, so the crystal may be unstable against one.", "The values with spin–orbit coupling rest on a further run, with no atom moved. All the others leave it out. In our tests on six compounds, our DFT code and VASP differed by 0.01 eV per atom on average in the coupling's effect on the formation energy.", "The hull is built from a list of measured and predicted phases of these elements, in the same method. Most of those were relaxed by a learned potential and then loosely by DFT, which in a few left the potential's cell as it was.", "Without spin–orbit coupling, which lowers free atoms of Tl, Pb, Bi and Po, the cohesive energy is too high.", "A label such as F1 counts that element's sites, in the structure's order.", "The formation energy is relative to bcc Cs, hcp Tl, solid Hg and F₂ molecules.", "Our list of phases has no other structure of this formula, so none was compared.", "The gap of a halide in r²SCAN is typically 25 to 35% too narrow, by our tests."], "structure": {"cell": {"a": 5.564, "b": 4.313, "c": 9.156, "beta": 93.65}, "sites": [["Cs", "1a", 0, 0, 0], ["Tl", "1c", 0, 0, 0.5], ["Hg", "2n", 0.4838, 0.5, 0.7029], ["F", "2m", 0.2309, 0, 0.7033], ["F", "2m", 0.2668, 0, 0.3455], ["F", "2n", 0.2325, 0.5, 0.5211], ["F", "2n", 0.3078, 0.5, 0.1086]], "relaxed_in": "r²SCAN", "before_relaxation": {"source": "a calculated one from the Alexandria database", "space_group": "P-1", "cell": {"a": 4.493, "b": 5.718, "c": 9.03, "alpha": 85.07, "beta": 88.85, "gamma": 87.78}, "sites": [["Cs", "1a", 0, 0, 0], ["Tl", "1b", 0, 0, 0.5], ["Hg", "2i", 0.4896, 0.5137, 0.7076], ["F", "2i", 0.0132, 0.2544, 0.6595], ["F", "2i", 0.0302, 0.2421, 0.294], ["F", "2i", 0.4773, 0.7664, 0.5206], ["F", "2i", 0.4905, 0.2996, 0.9014]]}}, "values": {"formation_energy_eV_per_atom": -1.949, "energy_above_hull_meV_per_atom": 62, "cohesive_energy_eV_per_atom": 2.84, "band_gap_eV": 2.38, "gap_is_direct": false, "least_direct_gap_eV": 3.02, "density_g_per_cm3": 6.74, "volume_Å3_per_atom": 18.27, "magnetic_order": "none", "formation_energy_with_spin_orbit_eV_per_atom": -1.932, "band_gap_with_spin_orbit_eV": 2.3, "least_direct_gap_with_spin_orbit_eV": 2.92, "dimensions_of_bonding": 3, "is_polar": false, "nearest_neighbours_Å": {"Hg–F": 2.02, "Tl–F": 2.11, "Cs–F": 2.89}, "neighbours": {"Cs": "6 F (4 at 2.89 and 2 at 3.08 Å) [2 more F at 3.41 Å]", "Tl": "8 F (2 at 2.11, 2 at 2.19 and 4 at 2.52 Å)", "Hg": "7 F (2 at 2.02 to 2.11 and 5 at 2.58 to 2.67 Å, the nearest two 173° apart)", "F1": "1 Tl at 2.19 Å, 2 Hg at 2.58 Å and 1 Cs at 3.08 Å", "F2": "1 Tl at 2.11 Å and 2 Hg at 2.62 Å", "F3": "2 Hg at 2.11 and 2.67 Å and 2 Tl at 2.52 Å", "F4": "1 Hg at 2.02 Å and 2 Cs at 2.89 Å"}, "shortest_distances_of_other_pairs_Å": {"Hg–Hg": 3.73, "Tl–Hg": 3.84}, "lowest_mixture_of_other_formulas": [{"formula": "HgF2", "space_group": "Fm-3m", "share_of_atoms": 0.5, "formation_energy_eV_per_atom": -1.614, "structure_is_from": "the Materials Project"}, {"formula": "CsTlF4", "space_group": "Pbcm", "share_of_atoms": 0.5, "formation_energy_eV_per_atom": -2.408, "structure_is_from": "the Materials Project"}], "energy_above_that_mixture_meV_per_atom": 62}, "notes_on_the_results": {"notes": ["The crystal's relaxation began in space group P-1 with 12 atoms in the primitive cell, and ended within 0.03 Å of the higher symmetry of space group P2/m.", "Through its 8 F, Tl shares edges with 2 Tl and 8 Hg. Through its 7 F, Hg shares edges with 4 Tl and 3 Hg. That count leaves out Cs.", "No moments survive from a start with parallel spins.", "The band gap is indirect, from the zone-boundary point k = (0, 0.5, 0.5) to Γ. The least direct gap lies at a point near k = (0.09, 0, −0.06). Here k is in the reciprocal axes of the conventional cell."]}, "run_times": {"relaxation_and_ground_state": ["The learned potential PET-MAD, first guess at the structure, which DFT may not use (12 atoms): 13 s on 4 vCPUs (AMD EPYC).", "Our DFT code, r²SCAN single point, 2 runs (12 atoms): 8 s (30 k-points) and 26 s (40 k-points, spin-polarised) on 4 vCPUs (Intel Xeon).", "Our DFT code, r²SCAN relaxation, 3 runs (12 atoms): from 12 s (40 k-points, 8 steps) to 30 s (40 k-points, 6 steps) on 16 vCPUs (Intel Xeon), summing to 55 s.", "Our DFT code, r²SCAN single point with band energies (12 atoms, 40 k-points, bands at 155 k-points): 7 s on 16 vCPUs (Intel Xeon).", "Our DFT code, r²SCAN single point with band energies, 2 runs (12 atoms, 40 k-points): 13 s (bands at 29 k-points) and 16 s (bands at 15 k-points) on 4 vCPUs (Intel Xeon).", "Our DFT code, r²SCAN+SOC single point with band energies (12 atoms, 30 k-points, bands at 14 k-points): 8 s on 16 vCPUs (Intel Xeon).", "Together these used 24 vCPU-minutes."]}}